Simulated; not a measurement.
{"formula": "Ca2CdAs2", "space_group": "Cmc2_1", "property": "effective masses", "method": {"name": "r²SCAN+rVV10 without spin–orbit coupling or phonons, as the bare bands' conductivity masses, averaged over each edge's carriers at 300 K", "program": "The DFT code and BoltzTraP2 26.3.1", "known_error": "In our tests against HSE06 with spin–orbit coupling, r²SCAN's mean masses were 8% off for the electrons of 12 semiconductors and 13% off for the holes of nine, which were mostly too light."}, "notes": ["A carrier's mass is the harmonic mean over directions.", "The distance to the next band is the least at one k-point, among the states within 0.1 eV of the edge.", "The remaining notes are on the crystal's structure and ground state.", "The gap in r²SCAN+rVV10 is typically 20 to 30% too narrow, by our tests."], "structure": {"cell": {"a": 4.298, "b": 16.37, "c": 7.125}, "sites": [["Ca", "4a", 0, 0.0327, 0], ["Ca", "4a", 0, 0.2001, 0.3433], ["Cd", "4a", 0, 0.4015, 0.1643], ["As", "4a", 0, 0.1807, 0.7708], ["As", "4a", 0, 0.4356, 0.7879]], "relaxed_in": "r²SCAN+rVV10", "starting_structure": "a measured one from the Crystallography Open Database"}, "values": {"electron_mass_mₑ": 0.19, "electron_masses_by_direction_mₑ": {"along b": 0.18, "along c": 0.18, "along a": 0.22}, "electron_density_of_states_mass_mₑ": 0.18, "effective_density_of_conduction_states_at_300_K_per_cm3": 2e+18, "conduction_bottom_at": "Γ", "distance_to_the_next_conduction_band_eV": 0.28, "hole_mass_mₑ": 0.51, "hole_masses_by_direction_mₑ": {"along a": 0.28, "along b": 0.75, "along c": 1.1}, "hole_density_of_states_mass_mₑ": 0.58, "effective_density_of_valence_states_at_300_K_per_cm3": 1.1e+19, "valence_top_at": "Γ", "distance_to_the_next_valence_band_eV": 0.04}, "ground_state": {"method": "r²SCAN+rVV10", "program": "dft", "energy_above_hull_meV_per_atom": 0, "magnetic_order": "none"}, "run_times": {"this_property": ["r²SCAN+rVV10 single point with band energies (10 atoms, 48 k-points, bands at 51 k-points): 21 s on 4 vCPUs (AMD EPYC).", "r²SCAN+rVV10 single point with band energies, 5 runs (10 atoms, 48 k-points): from 18 s (bands at 142 k-points) to 20 s (bands at 320 k-points) on 16 vCPUs (AMD EPYC), summing to 97 s.", "BoltzTraP2, band interpolation and Boltzmann transport (10 atoms, 6 bands, 661 irreducible k-points): 24 s on 4 vCPUs (AMD EPYC).", "Together these used 29 vCPU-minutes."]}}